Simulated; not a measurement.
{"material": "amorphous SiO₂/largely crystalline HfO₂ with an oxide layer of 50% Be and 50% C, at 3.6×10¹⁴ cations/cm²", "family": "thinner and thicker dipole layers between amorphous silica and largely crystalline hafnia", "design": {"dopant": "Be", "codopant": "C", "share": 50, "cations": 4}, "added_cations_1e14_per_cm2": {"Be": 1.81, "C": 1.81}, "method": "Learned potentials made this structure. NEP89 quenched the two films, and PET-MAD relaxed them, and then, with every mass set to 25 u, melted the middle of the stack at 5000 K, held it at 3200 K for 4.5 ps, cooled it to 1400 K in 9 ps and then to 100 K, and relaxed it. r²SCAN at 500 eV (PAW, Γ point, dipole correction) then relaxed it for up to 12 steps, towards 0.12 eV/Å. Atoms tagged 0 stayed where the potentials put them, and those tagged 2 moved as one body. The undoped stacks' and crystalline oxides' values were calculated beforehand in the DFT code, with the same PAW files. A threshold shift is the vacuum step of a blank, which is the same stack with a layer of HfO₂, less this stack's. In trials with C alone, at eight cations a cell, no chain of bonds joined the silica to the hafnia in 12 of 16 cells. The shift of such a cell is that of two separate faces with the oxide between them, and not of a bonded gate stack. About half of the carbon was free CO₂. The blank's layer has as many cations as this one. What HSE06 adds to the blank is taken from a blank with eight. No cell was tested for whether bonds still join the silica to the hafnia.", "check_against_measurements": "At this dose the method failed its check. With La, Al and Y, mean shifts from the blank were 0.165 V off, where predicting no shift gives 0.166, though the three came out in the measured order. From the stack with no layer, which wasn't the check's zero, they were 0.05 V off. The measured values were interpolated or scaled from other doses, and the other elements and quantities are unchecked at this one. No measured shift was compared for Be. No measured shift was compared for C.", "limits": "There is no silicon channel, gate metal or fixed charge, and the layer was put at the interface by hand. The potentials have no explicit long-range electrostatics. PET-MAD's energies favour large dipoles more than r²SCAN's do, so it probably exaggerates differences between layers. The slab's free faces can set its gap. The melt's height is fixed by an assumed volume for each oxide, which the added thickness mostly repeats.", "note": "This is one small glass. Its step scatters from glass to glass by 0.6 to 1.2 V, depending on the layer, so only the mean of many is a prediction. A state's shares are as the DFT code divides it among the atoms, and another division would give other shares.", "zero_of_the_shifts": "The blank only adds HfO₂ to HfO₂, which should shift nothing, yet its vacuum step lies 0.21 ± 0.05 V from that of the stack with no layer, for an unknown cause. So the zero of these shifts is unsure by about that much, and those from the blank were mostly more negative than the measured ones. This layer's mean shift is negative from the blank and positive from the stack with no layer, so the calculation doesn't show which way it moves a threshold.", "threshold_shift_of_all_cells_V": {"mean": -0.078, "standard_error": 0.097, "cells": 120, "mean_from_the_stack_with_no_layer": 0.145}, "r2SCAN": {"vacuum_step_hafnia_less_silica_eV": -1.352, "slab_gap_eV": 3.938, "highest_filled_state_shares": {"O": 0.93, "Si": 0.0, "Hf": 0.05, "Be": 0.02, "C": 0.0}, "lowest_empty_state_shares": {"O": 0.52, "Si": 0.43, "Hf": 0.04, "Be": 0.01, "C": 0.0}, "threshold_shift_V": -0.542, "largest_force_left_eV_per_angstrom": 0.064, "dopants": {"Be": {"effective_coordination_number": 3.3, "oxygen_bond_angstrom": 1.599, "share_of_its_oxygens_on_Si": 0.0, "share_of_its_oxygens_on_Hf": 1.0}, "C": {"effective_coordination_number": 2.46, "oxygen_bond_angstrom": 1.219, "share_of_its_oxygens_on_Si": 0.0, "share_of_its_oxygens_on_Hf": 0.6}}, "Si_O_Si_bridges": 44, "oxygens_on_one_Si": 7, "O_O_bonds": 0}, "structure_from_the_learned_potentials": {"cell_angstrom": [10.5, 10.5, 28.0], "elements": "O O O Si O Si O Si O O O Si Si O Si O Si O O Si O O O Si Si O O O Si Si O Si O Si O Si O Si O Si O O Si O Si O O O O Si O O O O O O O O O O Si O Si O Si O O O O O Si O O O O O Hf O Hf Hf Hf Hf O O O O Hf O O Hf O O Hf O O Hf O O Hf O O O Hf O O O O Hf O Hf Hf O O O Hf O Hf O Hf O Hf O O Hf O O O O O O O O O O Hf Hf O Hf O Hf O O Hf O O O O Be O Be O C O C", "tags": "0001011001011100000101101101110001101010100110110100101011000011010100011111211122112121222222122211211121212212221112121112222121121121221221121111111111", "positions_angstrom": [[5.747, 2.725, 7.762], [1.735, 3.892, 5.793], [0.318, 4.396, 7.939], [6.369, 2.959, 9.256], [6.294, 5.914, 7.622], [4.891, 3.835, 11.838], [1.487, 3.748, 10.195], [0.259, 4.372, 6.312], [9.318, 0.576, 5.531], [8.399, 5.644, 12.333], [5.131, 6.697, 5.526], [0.524, 8.424, 11.883], [0.751, 4.933, 9.383], [10.014, 1.105, 14.226], [8.843, 1.992, 6.191], [10.344, 5.91, 5.909], [7.461, 5.685, 8.724], [9.013, 8.357, 6.171], [1.593, 8.544, 7.895], [6.381, 9.243, 11.464], [6.5, 4.325, 5.571], [5.671, 8.996, 9.995], [1.049, 9.595, 12.722], [5.953, 2.95, 6.172], [1.735, 7.86, 9.328], [6.696, 7.779, 12.156], [3.918, 0.04, 8.758], [10.013, 5.457, 10.32], [9.97, 5.574, 11.941], [4.317, 8.974, 9.128], [9.634, 3.344, 5.701], [9.035, 6.769, 6.373], [1.346, 0.962, 8.564], [1.792, 3.586, 11.806], [5.261, 2.618, 12.802], [6.416, 5.857, 5.992], [0.528, 8.415, 10.303], [2.049, 9.017, 6.413], [7.121, 1.684, 9.923], [10.226, 0.905, 8.594], [7.146, 6.414, 10.104], [4.352, 7.884, 7.864], [3.193, 3.701, 6.521], [1.693, 6.259, 9.228], [6.983, 6.237, 11.708], [0.735, 9.336, 5.555], [3.094, 8.369, 10.049], [5.796, 5.209, 12.121], [9.304, 1.963, 7.76], [8.277, 1.076, 10.9], [8.743, 6.346, 7.946], [9.842, 10.011, 7.868], [0.04, 7.059, 12.501], [4.4, 3.028, 5.608], [7.817, 10.045, 11.271], [3.531, 5.275, 7.002], [5.199, 3.468, 10.257], [3.295, 4.213, 12.008], [7.236, 1.981, 5.856], [2.794, 10.474, 6.52], [9.833, 9.723, 6.268], [7.792, 6.409, 5.418], [8.772, 2.084, 13.84], [8.557, 2.029, 12.191], [3.943, 6.858, 6.628], [9.701, 0.955, 10.118], [7.516, 4.09, 9.041], [0.598, 8.303, 17.002], [2.828, 7.73, 5.815], [3.059, 2.506, 7.643], [2.815, 0.906, 7.873], [5.474, 10.185, 12.385], [5.523, 9.851, 15.166], [0.582, 4.529, 12.498], [2.267, 2.451, 14.935], [3.244, 3.059, 16.846], [0.397, 5.603, 22.152], [7.325, 5.49, 15.477], [8.874, 9.254, 17.136], [0.37, 1.817, 18.453], [2.148, 8.268, 21.047], [7.396, 5.604, 22.152], [1.93, 0.509, 18.288], [2.088, 10.202, 15.398], [7.397, 6.856, 20.568], [7.251, 7.854, 16.974], [9.146, 8.267, 21.05], [5.635, 2.453, 18.837], [7.394, 4.132, 20.764], [5.643, 3.016, 21.054], [0.395, 9.383, 20.764], [9.144, 4.456, 22.579], [7.397, 0.352, 22.158], [7.394, 1.606, 20.576], [9.014, 5.529, 18.179], [0.396, 0.351, 22.158], [5.65, 9.705, 22.579], [2.146, 4.454, 22.582], [1.353, 0.801, 13.887], [2.178, 2.96, 18.982], [7.399, 9.385, 20.761], [9.15, 2.723, 19.063], [9.349, 4.292, 16.345], [9.141, 3.519, 14.495], [5.641, 1.648, 22.53], [0.503, 3.408, 17.131], [2.144, 6.896, 22.52], [0.372, 6.7, 18.274], [5.646, 6.899, 22.522], [3.895, 5.604, 22.15], [5.627, 0.932, 13.935], [3.892, 4.131, 20.762], [9.144, 9.703, 22.582], [9.147, 1.646, 22.53], [3.904, 6.662, 18.461], [2.138, 5.501, 18.054], [2.38, 9.39, 17.165], [2.143, 1.644, 22.533], [7.262, 6.559, 18.494], [5.643, 4.458, 22.576], [3.798, 1.691, 18.476], [5.573, 5.563, 18.203], [5.107, 4.89, 15.2], [2.144, 3.014, 21.057], [0.396, 6.856, 20.567], [3.896, 6.856, 20.567], [2.148, 9.702, 22.577], [4.252, 10.442, 17.707], [9.148, 6.897, 22.524], [9.305, 8.61, 15.368], [5.583, 8.041, 18.966], [0.396, 1.604, 20.575], [1.697, 2.078, 12.341], [10.396, 6.096, 16.164], [9.144, 3.016, 21.056], [7.515, 1.824, 18.263], [3.893, 1.605, 20.575], [5.649, 8.268, 21.048], [9.618, 0.578, 17.598], [3.898, 0.351, 22.157], [3.9, 9.384, 20.764], [7.148, 10.446, 17.545], [5.641, 9.152, 16.942], [0.396, 4.131, 20.765], [7.425, 1.425, 14.434], [3.882, 7.933, 16.874], [4.37, 1.864, 15.393], [10.326, 7.577, 15.742], [9.191, 8.077, 18.837], [1.965, 3.958, 17.67], [7.798, 3.141, 16.896], [3.29, 2.456, 15.661], [2.177, 7.996, 18.93], [6.212, 5.17, 15.339]]}, "structure_after_r2SCAN": {"cell_angstrom": [10.5, 10.5, 28.0], "elements": "O O O Si O Si O Si O O O Si Si O Si O Si O O Si O O O Si Si O O O Si Si O Si O Si O Si O Si O Si O O Si O Si O O O O Si O O O O O O O O O O Si O Si O Si O O O O O Si O O O O O Hf O Hf Hf Hf Hf O O O O Hf O O Hf O O Hf O O Hf O O Hf O O O Hf O O O O Hf O Hf Hf O O O Hf O Hf O Hf O Hf O O Hf O O O O O O O O O O Hf Hf O Hf O Hf O O Hf O O O O Be O Be O C O C", "tags": "0001011001011100000101101101110001101010100110110100101011000011010100011111211122112121222222122211211121212212221112121112222121121121221221121111111111", "positions_angstrom": [[5.747, 2.725, 7.762], [1.735, 3.892, 5.793], [0.318, 4.396, 7.939], [6.361, 2.963, 9.249], [6.294, 5.914, 7.622], [4.82, 3.898, 11.786], [1.448, 3.779, 10.153], [0.259, 4.372, 6.312], [9.318, 0.576, 5.531], [8.333, 5.64, 12.297], [5.131, 6.697, 5.526], [0.286, 8.484, 11.799], [0.72, 4.97, 9.368], [9.8, 1.267, 14.243], [8.843, 1.992, 6.191], [10.344, 5.91, 5.909], [7.461, 5.685, 8.724], [9.013, 8.357, 6.171], [1.593, 8.544, 7.895], [6.378, 9.249, 11.417], [6.5, 4.325, 5.571], [5.664, 8.972, 9.963], [0.66, 9.73, 12.597], [5.953, 2.95, 6.172], [1.722, 7.872, 9.328], [6.647, 7.798, 12.146], [3.918, 0.04, 8.758], [9.966, 5.483, 10.288], [9.903, 5.588, 11.91], [4.301, 8.973, 9.12], [9.634, 3.344, 5.701], [9.035, 6.769, 6.373], [1.346, 0.962, 8.564], [1.736, 3.622, 11.752], [5.158, 2.695, 12.775], [6.416, 5.857, 5.992], [0.473, 8.42, 10.238], [2.049, 9.017, 6.413], [7.078, 1.644, 9.854], [10.226, 0.905, 8.594], [7.123, 6.429, 10.09], [4.352, 7.884, 7.864], [3.193, 3.701, 6.521], [1.683, 6.275, 9.226], [6.932, 6.261, 11.689], [0.735, 9.336, 5.555], [3.075, 8.385, 10.047], [5.719, 5.26, 12.088], [9.304, 1.963, 7.76], [8.223, 1.039, 10.839], [8.743, 6.346, 7.946], [9.842, 10.011, 7.868], [-0.084, 7.099, 12.442], [4.4, 3.028, 5.608], [7.84, 9.977, 11.168], [3.531, 5.275, 7.002], [5.188, 3.491, 10.234], [3.228, 4.264, 11.95], [7.236, 1.981, 5.856], [2.794, 10.474, 6.52], [9.833, 9.723, 6.268], [7.792, 6.409, 5.418], [8.481, 2.091, 13.788], [8.367, 1.984, 12.145], [3.943, 6.858, 6.628], [9.68, 0.973, 10.111], [7.516, 4.09, 9.041], [0.002, 8.426, 16.76], [2.828, 7.73, 5.815], [3.059, 2.506, 7.643], [2.815, 0.906, 7.873], [5.499, 10.268, 12.277], [4.918, 9.917, 14.972], [0.529, 4.558, 12.466], [2.034, 2.556, 14.701], [2.788, 3.196, 16.681], [-0.21, 5.68, 21.916], [6.803, 5.596, 15.213], [8.267, 9.366, 16.888], [-0.232, 1.912, 18.217], [1.542, 8.344, 20.811], [6.789, 5.68, 21.916], [1.322, 0.609, 18.036], [1.762, 10.278, 15.214], [6.791, 6.933, 20.332], [6.664, 7.94, 16.74], [8.54, 8.344, 20.814], [5.047, 2.529, 18.625], [6.788, 4.209, 20.528], [5.037, 3.093, 20.818], [-0.211, 9.459, 20.528], [8.538, 4.532, 22.343], [6.791, 0.428, 21.922], [6.788, 1.682, 20.34], [8.424, 5.632, 17.984], [-0.21, 0.427, 21.922], [5.044, 9.781, 22.344], [1.54, 4.53, 22.346], [1.086, 0.902, 13.742], [1.583, 3.044, 18.749], [6.792, 9.461, 20.525], [8.556, 2.842, 18.818], [8.775, 4.4, 16.176], [8.676, 3.593, 14.342], [5.035, 1.725, 22.294], [-0.056, 3.5, 16.896], [1.538, 6.973, 22.284], [-0.229, 6.819, 18.045], [5.04, 6.976, 22.286], [3.288, 5.68, 21.914], [5.384, 0.981, 13.848], [3.286, 4.207, 20.526], [8.538, 9.779, 22.346], [8.541, 1.723, 22.294], [3.307, 6.711, 18.229], [1.54, 5.588, 17.826], [1.815, 9.457, 16.988], [1.537, 1.72, 22.297], [6.659, 6.652, 18.262], [5.037, 4.535, 22.34], [3.222, 1.766, 18.254], [4.982, 5.644, 17.95], [4.572, 5.025, 14.933], [1.538, 3.09, 20.821], [-0.211, 6.932, 20.331], [3.29, 6.933, 20.331], [1.542, 9.778, 22.341], [3.664, 10.478, 17.572], [8.542, 6.974, 22.288], [8.71, 8.732, 15.12], [4.993, 8.102, 18.735], [-0.211, 1.68, 20.339], [1.607, 2.091, 12.187], [9.778, 6.221, 15.953], [8.538, 3.092, 20.82], [6.927, 1.922, 18.016], [3.287, 1.681, 20.339], [5.042, 8.344, 20.812], [8.973, 0.706, 17.375], [3.292, 0.428, 21.922], [3.294, 9.46, 20.528], [6.529, 10.537, 17.314], [5.042, 9.216, 16.749], [-0.21, 4.207, 20.529], [7.198, 1.317, 14.403], [3.294, 7.986, 16.665], [4.111, 2.033, 15.341], [9.724, 7.7, 15.52], [8.6, 8.186, 18.597], [1.393, 4.043, 17.454], [7.182, 3.266, 16.667], [2.992, 2.592, 15.512], [1.572, 8.07, 18.702], [5.683, 5.283, 15.082]]}, "run_times": ["melt and quench of 2 cells with the learned potential PET-MAD, 64 runs (154 atoms): 2,190 to 4,213 s each on 4 vCPUs (AMD EPYC, Intel Xeon).", "r²SCAN relaxation, 121 runs (154 atoms): 111 to 4,008 s each on 16 vCPUs (AMD EPYC, Intel Xeon).", "HSE06 single point, 4 runs (154 atoms): 328 to 388 s each on 16 vCPUs (AMD EPYC)."]}